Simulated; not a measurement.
{"formula": "La2ZnPdO6", "space_group": "R-3", "property": "refractive index and optical absorption", "method": {"name": "r²SCAN by independent particles, moved to HSE06's gap, without excitons, local fields, phonons or spin–orbit coupling", "program": "dft", "known_error": "In our tests on 54 crystals with direct gaps over 1.2 eV, it missed the refractive index measured below the gap by 3% on average, while Abbe numbers were about a quarter too high, and absorption near the edge was often only half the measured."}, "notes": ["r²SCAN misplaces the f levels of La, so the transitions from or to them are unreliable.", "If this gap lies between the filled and the empty d levels of Pd, excitations within that shell can absorb light far below it.", "The onsets share the error of HSE06's gap. We have no test on such crystals, and in our tests on nine compounds of Pd, Pt or Ir without moments, none an oxide, fluoride or chloride, HSE06 missed the measured gap by 0.3 eV on average, either way.", "Coordinates of k are in the reciprocal axes of the conventional cell.", "The remaining notes are on the crystal's structure and ground state.", "The gap of an oxide of Zn, Cd, In or tetravalent Sn in r²SCAN is often half the real one."], "values": {"refractive_index_at_long_wavelengths": 2.46, "electronic_permittivity": 6.07, "refractive_index_at_589_nm": 2.62, "refractive_index_at_589_nm_by_polarisation": {"across c": 2.65, "along c": 2.56}, "birefringence_at_long_wavelengths": 0.076, "birefringence_at_589_nm": 0.085, "abbe_number": 11, "onset_of_direct_absorption_at_1_per_μm_eV": 3.33, "onset_above_band_gap_eV": 0.28, "onset_of_direct_absorption_at_10_per_μm_eV": 3.61, "direct_absorption_at_589_nm_per_μm": 0, "efficiency_of_an_ideal_solar_cell_0.5_μm_thick_by_direct_absorption_percent": 2.2}, "structure": {"cell": {"a": 5.671, "c": 13.312}, "sites": [["La", "6c", 0, 0, 0.2508], ["Zn", "3a", 0, 0, 0], ["Pd", "3b", 0, 0, 0.5], ["O", "18f", 0.006, 0.4252, 0.2501]], "relaxed_in": "r²SCAN", "starting_structure": "a calculated one from the Alexandria database"}, "ground_state": {"method": "r²SCAN", "program": "dft", "energy_above_hull_meV_per_atom": 9, "magnetic_order": "none"}, "notes_on_the_results": {"notes": ["Every transition is moved up by 1.25 eV, which makes the least direct gap 3.05 eV, as in HSE06. That is also its band gap.", "The transition across r²SCAN's least direct gap, at the zone-boundary point k = (0, 0.5, 1), is forbidden or nearly so: its Kane energy 2|p|²/m is under 0.01 eV. The first transition at that point whose mean Kane energy is 1 eV or more lies 2.57 eV higher.", "Some polarisation reaches 1 per μm at 3.28 eV, and at 3.47 eV all of them do, a spread of 0.18 eV. By axis, it is first reached at 3.28 eV across c and 3.47 eV along c.", "Up to 10 eV, the mean ε₂, smoothed by 0.1 eV, has a peak of 13 at 4.3 eV.", "Sunlight (AM1.5G) offers 1.6 mA/cm² above the band gap of 3.05 eV, of which a film 500 nm thick on a mirror, with no reflection at its front, absorbs 0.9. With only the radiative loss of a perfect absorber with that gap, a film's efficiency would be 2.2%.", "The remaining notes are on the crystal's structure and ground state.", "The crystal lies 9 meV per atom above another structure of this formula, one from Alexandria in space group P2_1/c."]}, "run_times": {"this_property": ["HSE06 single point (10 atoms, 4×4×4 k-mesh): 9 s on 16 vCPUs (AMD EPYC).", "r²SCAN single point with independent-particle optics (10 atoms, 5×5×5 k-mesh, 102 bands, k·p interpolation between the k-points): 38 s on 4 vCPUs (AMD EPYC).", "r²SCAN single point with independent-particle optics (10 atoms, 5×5×5 k-mesh, 1 k-point for the optics, 44 empty bands): 12 s on 4 vCPUs (AMD EPYC).", "Together these used 5.7 vCPU-minutes."]}}